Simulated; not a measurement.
{"formula": "LiTl2SbS4", "space_group": "I-4", "property": "electric field gradients and quadrupole couplings", "method": {"name": "r²SCAN+rVV10", "program": "dft", "known_error": "In our tests on 74 crystals, 83 quadrupole couplings of various elements lay typically 10% from the measured ones, and within 25% four times in five, though small ones can be far off."}, "notes": ["The gradients are for atoms at rest. Vzz is the tensor's principal value of largest size. A coupling is the size of eQVzz/h, for the isotope's tabulated quadrupole moment Q (Stone, IAEA, INDC(NDS)-0833, 2021). A site's number counts its element's sites in the structure's order.", "Spin–orbit coupling is left out, which can move the gradients at and beside Tl and Sb. In our tests it moved some heavy elements' by next to nothing, and Bi's in Bi₂Se₃ by over half.", "We haven't compared a gradient at Tl1 and Tl2 with measurement, so the known error doesn't cover it.", "The remaining notes are on the crystal's structure and ground state.", "The gap in r²SCAN+rVV10 is typically 20 to 30% too narrow, by our tests."], "values": {"sites": {"Li": {"Vzz_1e21_V_per_m2": 0.133, "asymmetry": 0.0, "isotope": "7Li", "quadrupole_coupling_size_MHz": 0.128, "highest_NQR_line_MHz": 0.064}, "Tl1": {"Vzz_1e21_V_per_m2": 19.1, "asymmetry": 0.0}, "Tl2": {"Vzz_1e21_V_per_m2": -5.13, "asymmetry": 0.0}, "Sb": {"Vzz_1e21_V_per_m2": 2.35, "asymmetry": 0.0, "Vzz_axis": "along c", "isotope": "121Sb", "quadrupole_coupling_size_MHz": 30.9, "highest_NQR_line_MHz": 9.26}, "S": {"Vzz_1e21_V_per_m2": 18.2, "asymmetry": 0.1, "isotope": "33S", "quadrupole_coupling_size_MHz": 30.5, "highest_NQR_line_MHz": 15.3}}}, "structure": {"cell": {"a": 7.291, "c": 7.956}, "sites": [["Li", "2a", 0, 0, 0], ["Tl", "2b", 0, 0, 0.5], ["Tl", "2c", 0, 0.5, 0.25], ["Sb", "2d", 0, 0.5, 0.75], ["S", "8g", 0.1539, 0.2734, 0.9053]], "relaxed_in": "r²SCAN+rVV10", "starting_structure": "a calculated one from the Alexandria database"}, "ground_state": {"method": "r²SCAN+rVV10", "program": "dft", "energy_above_hull_meV_per_atom": 34, "magnetic_order": "none"}, "notes_on_the_results": {"notes": ["By Löwdin's projections, Sb's p orbital along the axis of Vzz holds 0.83 electrons, and the two across it 0.82 each on average. These counts move charge from anions to cations, so they compare only between sites with like neighbours, and to about 0.03 electron. In our tests an imbalance of under 0.2 electron followed the gradient poorly."]}, "run_times": {"this_property": ["r²SCAN+rVV10 single point with electric field gradients (8 atoms, 192 k-points): 17 s on 4 vCPUs (Intel Xeon).", "r²SCAN+rVV10 single point (8 atoms, 192 k-points): 24 s on 4 vCPUs (Intel Xeon).", "Together these used 2.7 vCPU-minutes."]}}